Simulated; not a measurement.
{"formula": "SrPd2GaAl", "space_group": "P4/nmm", "property": "surface energy and work function", "of": {"face": "(0 0 1)", "terminations": ["Pd, with 2 Ga at 1.25 Å beneath it as cut", "Sr, with Al at 1.30 Å beneath it as cut"]}, "method": {"name": "r²SCAN on a slab", "program": "dft", "known_error": "In our r²SCAN tests, work functions were 0.2 eV too low on average and up to 0.7 (37 faces of 16 crystals), and five elements' mean surface energies within 21% of measurement; compounds' are untested."}, "notes": ["The surface stress is rough: in our test on one face of a metal, it went from 0.8 to 1.9 N/m with the mesh and the thickness.", "The cut breaks 19.7 Sr–Ga (3.35 Å), 19.7 Sr–Pd (3.42 Å) and 4.9 Pd–Al (2.53 Å) bonds per nm², for the two new faces together.", "The slab's two sides differ, so its energy and stress are their means, and any pair of numbers is in the order of the terminations.", "The slab is bare and stoichiometric. A learned potential (PET-OMat) chose its cut and starting positions, from which r²SCAN relaxed it, with its middle held. A reconstruction may have been missed, and no other thickness was tried."], "structure": {"origin_choice": 2, "cell": {"a": 4.505, "c": 9.855}, "sites": [["Sr", "2c", 0.25, 0.25, 0.2483], ["Pd", "2a", 0.75, 0.25, 0], ["Pd", "2c", 0.25, 0.25, 0.6267], ["Ga", "2b", 0.75, 0.25, 0.5], ["Al", "2c", 0.25, 0.25, 0.8835]], "relaxed_in": "r²SCAN", "starting_structure": "a calculated one from the Open Quantum Materials Database", "slab": {"atoms": 20, "thickness_A": 19.7, "surface_cell": {"a": 4.51, "b": 4.51, "gamma": 90.0}}}, "values": {"mean_surface_energy_J_per_m2": 1.14, "work_function_eV": [4.21, 2.21], "mean_tensile_surface_stress_averaged_over_directions_N_per_m": -0.2, "outer_atoms_move_out_from_slab_middle_A": [{"Pd": -0.26}, {"Sr": -0.09}]}, "ground_state": {"method": "r²SCAN", "program": "dft", "energy_above_hull_meV_per_atom": 43, "magnetic_order": "none"}, "notes_on_the_results": {"notes": ["Another cut of this face gives 1.12 J/m², as the mean of its two sides."]}, "run_times": {"this_property": ["The learned potential PET-OMat, first guess at the structure, which DFT may not use (10 atoms): 6 s on 4 vCPUs (AMD EPYC).", "The learned potential PET-OMat, screening and relaxations of candidate slabs, 4 runs (at most 112 atoms): from 24 s (1 face) to 4.5 min (13 faces) on 16 vCPUs (AMD EPYC), summing to 6.6 min.", "r²SCAN relaxation in a fixed cell, 5 runs (cell with vacuum, 4 steps): from 31 s (20 atoms, 64 k-points) to 1.8 min (30 atoms, 32 k-points) on 16 vCPUs, summing to 6.2 min.", "r²SCAN single point, 9 runs: from 10 s (10 atoms, 1,080 k-points) to 1.9 min (30 atoms, 60 k-points, cell with vacuum) on 16 vCPUs, summing to 6.7 min.", "Together these used 5.2 vCPU-hours.", "These runs were for 5 cuts of its faces together."]}}